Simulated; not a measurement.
{"formula": "CaTi4N6", "space_group": "Cmcm", "property": "band gap under pressure", "method": {"name": "r²SCAN, from cells of slightly less and more volume with the shape and atoms relaxed, at 0 K", "program": "dft", "known_error": "In our tests of r²SCAN on nine mostly stiff crystals without moments, the gap's dE/d ln V was on average 1.0 eV from the measured one and its dE/dP 7 meV per GPa, though a soft crystal's error per GPa can be many times that."}, "caution": "Some of these results are doubtful; see the notes after them.", "structure": {"cell": {"a": 2.992, "b": 9.951, "c": 15.671}, "sites": [["Ca", "4c", 0, 0.1512, 0.25], ["Ti", "8f", 0, 0.1045, 0.6378], ["Ti", "8f", 0, 0.3702, 0.5493], ["N", "4a", 0, 0, 0], ["N", "4c", 0, 0.8326, 0.25], ["N", "8f", 0, 0.2629, 0.0818], ["N", "8f", 0, 0.4726, 0.6516]], "relaxed_in": "r²SCAN", "starting_structure": "a calculated one from the Alexandria database"}, "values": {"gap_slope_with_pressure_meV_per_GPa": -12.1, "gap_slope_with_log_volume_eV": 2.56, "least_direct_gap_slope_with_log_volume_eV": 0.51, "hydrostatic_bulk_modulus_GPa": 211}, "ground_state": {"method": "r²SCAN", "program": "dft", "energy_above_hull_meV_per_atom": 0, "band_gap_eV": 0.57, "magnetic_order": "none"}, "notes_on_the_results": {"notes": ["With 2% less and more volume (steps of 0.02 in ln V), and the shape and atoms relaxed, the pressure changes by +4.43 and −4.02 GPa, which is a bulk modulus of 211 GPa. Each 1% of volume changes a by 0.24%, b by 0.28% and c by 0.47%.", "The r²SCAN gap changes by −51 meV when squeezed and by +51 meV when stretched, so dE/d ln V is 2.56 eV and dE/dP is −12.1 meV per GPa.", "The least direct gap changes by −10 meV when squeezed and by +11 meV when stretched, so its dE/d ln V is 0.51 eV and its dE/dP is −2.4 meV per GPa.", "A slope of under 1 eV in the volume is within the method's error, so even its sign is unsure.", "The remaining notes are on the crystal's structure and ground state.", "At its size, the gap in r²SCAN is typically 20 to 40% too narrow, by our tests, and can be under half the real one."]}, "run_times": {"this_property": ["r²SCAN relaxation in a fixed cell, 6 runs (22 atoms, 216 k-points): from 14 s (3 steps) to 39 s (5 steps) on 16 vCPUs (AMD EPYC), summing to 2.7 min.", "r²SCAN single point with band energies, 3 runs (22 atoms): from 10 s (96 k-points, bands at 44 k-points) to 12 s (90 k-points, bands at 44 k-points) on 16 vCPUs (AMD EPYC), summing to 34 s.", "Together these used 52 vCPU-minutes."]}}